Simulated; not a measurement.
{"formula": "Rb2K2OI2", "space_group": "I4/mmm", "property": "point defect", "of": {"defect": "N on O's site"}, "method": {"name": "r²SCAN+rVV10 supercell at one k-point, searched from several starting structures in PBEsol, corrected for its size, and set against HSE06's band edges", "program": "VASP 6.6.1, with our DFT code for the band edges and the permittivity, and pydefect 0.10.1 for the correction", "known_error": "Twenty-four acceptors' levels were 0.26 eV from measured ones on average, and mostly too deep; formation energies were 0.5 eV off for Schottky and Frenkel pairs, nearly all in halides, and a like calculation of neutral oxygen vacancies was 0.8 eV off."}, "notes": ["Charges from +1 to −1 were calculated, in a supercell of 56 atoms whose images lie 10.6 Å apart. There, at one mean-value k-point, away from Γ, VASP relaxed eleven defect structures with PBEsol, and then, with r²SCAN+rVV10, the best at each charge that the defect held. A relaxation stops, often at its first step in the second functional, once it is predicted to gain under 4 meV more in the first or 8 meV in the second, and that gain is counted. One that runs out of steps may have up to 50 meV left. The size correction (after Kumagai and Oba) uses a static permittivity of 5.6 to 6.0 by axis.", "Each charge's spin was chosen at a k-point that splits degenerate levels, and in PBEsol unless another came close there, so a higher one may be the true one. Only the nearest neighbours are listed, so longer bonds may be left out.", "The remaining notes are on the crystal's structure and ground state.", "The gap in r²SCAN+rVV10 is typically 20 to 30% too narrow, by our tests."], "caution": "Some of these results are doubtful; see the notes after them.", "structure": {"cell": {"a": 5.289, "c": 17.948}, "sites": [["Rb", "4e", 0, 0, 0.1495], ["K", "4c", 0, 0.5, 0], ["O", "2a", 0, 0, 0], ["I", "4e", 0, 0, 0.3583]], "relaxed_in": "r²SCAN+rVV10", "starting_structure": "a calculated one, made by putting other elements into a structure from the Materials Project or the Crystallography Open Database and relaxing it with the learned potential PET-OMat"}, "values": {"stable_charges": null, "transition_levels": null, "formation_energy_with_fermi_level_at_valence_band_top_eV": null, "formation_energy_with_fermi_level_in_mid_gap_eV": null}, "ground_state": {"method": "r²SCAN+rVV10", "program": "our DFT code", "energy_above_hull_meV_per_atom": 0, "magnetic_order": "none"}, "notes_on_the_results": {"notes": ["The band edges are HSE06's, by our DFT code, 2.4 eV apart. Aligned by the mean electrostatic potential, HSE06's valence-band top lies 0.67 eV below r²SCAN+rVV10's, and its conduction-band bottom 0.19 eV above r²SCAN+rVV10's, whose gap is 1.58 eV with the supercell's settings. These values leave out spin–orbit coupling, which hardly changes the ground state's gap. Unless it is said below, a deep level stays put while those edges move, so its depth changes by that edge's shift.", "The defect's levels aren't settled, since at a charge of +1 a run didn't finish or didn't settle.", "The study goes on without counting those runs of the defect, so none of the numbers below is settled. As the Fermi level rises through the gap, the defect's charge goes from +1 to 0. (+1/0) lies 0.91 eV above the valence-band top and 1.53 eV below the conduction-band bottom.", "At a charge of 0, with one unpaired electron and 75% of the atoms' spin on one N, it has 2 Rb at 2.70 Å and 4 K at 2.73 Å, where O had 4 K at 2.64 Å and 2 Rb at 2.68 Å. At a charge of +1, with two unpaired electrons and 76% of the atoms' spin on one N, it has 4 K at 2.76 Å and 2 Rb at 2.97 Å, where O had 4 K at 2.64 Å and 2 Rb at 2.68 Å.", "Formation energy, not settled: 2.35 eV with the Fermi level in mid-gap (1.44 eV at the valence-band top and 2.35 eV at the conduction-band bottom), under the conditions of growth that favour the defect most, with chemical potentials, counted from the elements at 0 K, of −1.03 eV for N and −3.86 eV for O, in equilibrium with elemental K, N₂ gas at 1000 K and 1 bar and solid RbI from the Materials Project.", "At a charge of +1 at least one starting structure didn't settle, or rearranged the whole cell, and is left out."]}, "run_times": {"this_property": ["Our DFT code, r²SCAN single point, 2 runs (7 atoms): 6 s (147 k-points) and 7 s (36 k-points) on 4 vCPUs.", "Our DFT code, r²SCAN single point with band energies, 3 runs (7 atoms): from 5 s (36 k-points, bands at 4 k-points) to 11 s (72 k-points, bands at 4 k-points) on 4 vCPUs, summing to 27 s.", "Our DFT code, HSE06 single point (7 atoms, 75 k-points): 34 s on 16 vCPUs (Intel Xeon).", "Our DFT code, r²SCAN DFPT Γ-point phonons, permittivity and Born charges with their ground state (7 atoms, 75 k-points, further k-points of its own for the field's response): 29 s on 16 vCPUs (Intel Xeon).", "pydefect, finite-size charge corrections, 10 runs: 2 to 4 s each on 4 vCPUs, summing to 27 s.", "Its runs, timed or not, include those on the perfect crystal, and any on an element, but not those behind its hull of competing phases."]}}